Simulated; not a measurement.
{"formula": "Bi12SnO20", "space_group": "I23", "property": "point defect", "of": {"defect": "Sb on Sn's site"}, "method": {"name": "DD-RSH-CAM supercell at one k-point, with the atoms held where r²SCAN left them after a search in PBEsol, and corrected for its size", "program": "VASP 6.6.1, with our DFT code for the band gap and the permittivities, and pydefect 0.10.1 for the correction", "known_error": "Seventeen donors' levels were 0.19 eV from measured ones on average, but the six deeper than 0.1 eV were 0.4 off and the worst 1.7."}, "notes": ["Charges from +1 to −1 were calculated, in a supercell of 66 atoms whose images lie 10.3 Å apart. There, at one mean-value k-point, away from Γ, VASP relaxed nine defect structures with PBEsol, and then, with r²SCAN, the best at each charge that the defect held. A relaxation stops, often at its first step in the second functional, once it is predicted to gain under 4 meV more in the first or 8 meV in the second, and that gain is counted. One that runs out of steps may have up to 50 meV left. The size correction (after Kumagai and Oba) uses a static permittivity of 39.", "Only the nearest neighbours are listed, so longer bonds may be left out.", "In our tests on nine oxides of Zn, Cd or main-group metals, DD-RSH-CAM's gap was always wider than the measured one, by 0.7 eV on average. So this gap may be too wide, and levels may lie nearer one edge or both than is given.", "The remaining notes are on the crystal's structure and ground state.", "With spin–orbit coupling a gap in r²SCAN is usually too narrow, so it needn't be nearer the real one than the gap without."], "caution": "Some of these results are doubtful; see the notes after them.", "values": {"host_band_gap_eV": 4.14, "stable_charges": null, "transition_levels": [{"charges": "+1/-1", "above_valence_band_eV": null, "below_conduction_band_eV": null}]}, "structure": {"cell": {"a": 10.26}, "sites": [["Bi", "24f", 0.0153, 0.1767, 0.3198], ["Sn", "2a", 0, 0, 0], ["O", "8c", 0.1888, 0.1888, 0.1888], ["O", "8c", 0.3894, 0.3894, 0.3894], ["O", "24f", 0.0119, 0.3661, 0.7455]], "relaxed_in": "r²SCAN", "starting_structure": "a calculated one from the Materials Cloud three-dimensional crystals database, as copied in the data set Massive Atomic Diversity"}, "ground_state": {"method": "r²SCAN", "program": "our DFT code", "energy_above_hull_meV_per_atom": 16, "magnetic_order": "none"}, "notes_on_the_results": {"notes": ["VASP then ran DD-RSH-CAM on two of the defect's structures and on the perfect cell, with the atoms held. Those are the states that were stable in r²SCAN or might become so, and the hybrid hasn't tested any other charge. The valence-band top is the perfect cell's highest level, moved by r²SCAN's step from its k-point to the true top, and the gap of 4.1 eV is DD-RSH-CAM's by our DFT code. These values leave out spin–orbit coupling, which narrows the ground state's gap by 0.28 eV. DD-RSH-CAM's share of exact exchange falls from 100% at short range to 18% at long range, which is the inverse of the crystal's electronic permittivity, and is half way between at 0.4 Å.", "As the Fermi level rises through the gap, the defect's charge seems to go from +1 to −1. (+1/−1) isn't settled: at a charge of 0, the search for a trapped electron found only one that has at most a quarter of its orbital on any one atom, and whose depth this method can't give. Such a carrier can still be a small polaron that one atom shares with its neighbours. By r²SCAN or r²SCAN+rVV10, with the self-interaction taken out, most that we examined had over two thirds of their orbital on seven atoms. Whatever that state's energy, the charges +1 and −1 cross 3.45 eV above the valence-band top and 0.69 eV below the conduction-band bottom, so the donor level is at least that deep. The charge of −1 may not be stable at all, since the state at a charge of 0 may lie lower.", "Counting from the valence-band top, the study from r²SCAN's energies, in HSE06's gap of 3.5 eV, has (+1/−1) unsettled at 2.53 eV. Not all of that study's levels are settled.", "At a charge of +1, it has 4 O at 1.89 Å, where Sn had 4 O at 1.97 Å. At a charge of −1, it has 3 O at 1.97 Å, where Sn had 4 O at 1.97 Å (of which 1 O is now 3.32 Å away), and one O atom has moved 1.4 Å away from the defect's site.", "At a charge of −1, DD-RSH-CAM leaves a force of 1.4 eV/Å, net of any in the perfect cell, on an atom, so that state might gain up to some tenths of an eV by relaxing.", "The remaining notes are on the crystal's structure and ground state.", "The ground state's band edges weren't searched for again with spin–orbit coupling, so its gap with that may be too wide.", "Without spin–orbit coupling, a wide gap in r²SCAN of an oxide of Bi is typically within about 10% of the measured edge of absorption."]}, "run_times": {"this_property": ["Our DFT code, r²SCAN DFPT permittivity and Born charges with their ground state (33 atoms, 3×3×3 k-mesh, further k-points of its own for the field's response): 37 s on 16 vCPUs (AMD EPYC).", "Our DFT code, RPA@r²SCAN dielectric matrix at one q-point with its ground state (33 atoms, 1 k-point, 2,253 empty bands, 100 eV screening cutoff): 71 s on 16 vCPUs (AMD EPYC).", "Our DFT code, DD-RSH-CAM single point (33 atoms, 3×3×3 k-mesh): 1.9 min on 16 vCPUs (AMD EPYC).", "Our DFT code, DD-RSH-CAM's screened stand-in single point with band energies (33 atoms, 3×3×3 k-mesh, bands at 1 k-point): 2.8 min on 16 vCPUs (AMD EPYC).", "Our DFT code, r²SCAN single point (33 atoms, 5×5×5 k-mesh): 16 s on 16 vCPUs (AMD EPYC).", "Our DFT code, HSE06 single point with band energies (33 atoms, 3×3×3 k-mesh, bands at 1 k-point): 96 s on 16 vCPUs (AMD EPYC).", "Our DFT code, r²SCAN single point with band energies (33 atoms, 32 k-points, bands at 4 k-points): 24 s on 4 vCPUs (AMD EPYC).", "Our DFT code, r²SCAN DFPT Γ-point phonons, permittivity and Born charges with their ground state (33 atoms, 3×3×3 k-mesh, further k-points of its own for the field's response): 2.4 min on 16 vCPUs (AMD EPYC).", "pydefect, finite-size charge corrections, 15 runs: 2 to 3 s each on 4 vCPUs, summing to 39 s.", "Its runs, timed or not, include those on the perfect crystal, and the semilocal search for the defect's structures."]}}